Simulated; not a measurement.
{"formula": "FrLi2As", "space_group": "Pmmn", "property": "relaxed structure and formation energy", "method": {"name": "r²SCAN+rVV10", "program": "dft", "known_error": "On compounds with a large volume per atom in our tests, it missed measured formation enthalpies by 0.06 eV per atom and volumes by 1.7% on average."}, "notes": ["A learned potential took the relaxation's first steps, and DFT finished it. No distortion of lower symmetry was looked for, except any that an order of spins or orbitals brings, so the crystal may be unstable against one.", "The values with spin–orbit coupling rest on a further run, with no atom moved. All the others leave it out.", "The hull is built from a list of measured and predicted phases of these elements, in the same method. Most of those were relaxed by a learned potential and then loosely by DFT, which in a few left the potential's cell as it was.", "Our list of phases has no other structure of this formula, so none was compared.", "Nearly all the compounds of Fr from which the hull is built are copies of like elements' compounds, so a missing competing phase is likelier than usual.", "Francium has no stable isotope, so this crystal is radioactive."], "caution": "Some of these results are doubtful; see the notes after them.", "values": {"formation_energy_eV_per_atom": -0.69, "energy_above_hull_meV_per_atom": 0, "band_gap_eV": 0.74, "gap_is_direct": true, "least_direct_gap_eV": 0.74, "density_g_per_cm3": 4.77, "volume_Å3_per_atom": 27.13, "magnetic_order": "none", "formation_energy_with_spin_orbit_eV_per_atom": -0.695, "band_gap_with_spin_orbit_eV": 0.74, "least_direct_gap_with_spin_orbit_eV": 0.74, "dimensions_of_bonding": 3, "is_polar": false, "nearest_neighbours_Å": {"Li–As": 2.61, "Fr–Li": 3.56}, "neighbours": {"Fr": "8 Li (2 at 3.56, 2 at 3.78 and 4 at 3.90 Å), 6 As (2 at 3.92, 2 at 4.04 and 2 at 4.28 Å) and 6 Fr (4 at 4.37 and 2 at 4.48 Å)", "Li": "3 As at 2.61 Å, 3 Li (1 at 2.61 and 2 at 2.63 Å) and 4 Fr (1 at 3.56, 1 at 3.78 and 2 at 3.90 Å)", "As": "6 Li at 2.61 Å and 4 Fr (2 at 3.92 and 2 at 4.04 Å)"}, "lowest_mixture_of_other_formulas": [{"formula": "Li3As", "space_group": "P6_3/mmc", "share_of_atoms": 0.5, "formation_energy_eV_per_atom": -0.815, "structure_is_from": "the Materials Project"}, {"formula": "Fr2LiAs", "space_group": "Cmcm", "share_of_atoms": 0.5, "formation_energy_eV_per_atom": -0.542, "structure_is_by_analogy": true}], "energy_above_that_mixture_meV_per_atom": -12}, "structure": {"origin_choice": 2, "cell": {"a": 4.482, "b": 7.058, "c": 6.861}, "sites": [["Fr", "2a", 0.25, 0.25, 0.0918], ["Li", "4e", 0.25, 0.0653, 0.5752], ["As", "2b", 0.25, 0.75, 0.3776]], "relaxed_in": "r²SCAN+rVV10", "before_relaxation": {"source": "a guess, made by putting other elements into another crystal's structure, with its cell estimated from like compounds, by learned potentials and a fit to DFT's volumes", "space_group": "Pmmn", "origin_choice": 2, "cell": {"a": 4.547, "b": 7.202, "c": 6.848}, "sites": [["Fr", "2a", 0.25, 0.25, 0.0914], ["Li", "4e", 0.25, 0.0672, 0.5727], ["As", "2b", 0.25, 0.75, 0.3839]]}}, "notes_on_the_results": {"notes": ["Through its 3 As, Li shares edges with 3 Li, and corners with 9 Li (Li–As–Li 111 to 166°). That count leaves out Fr.", "The formation energy is relative to bcc Fr (a calculated form, as the solid has never been made), bcc Li and grey As.", "The relaxed crystal is itself among the listed phases, one built by analogy with a form of KLi₂As.", "No moments survive from a start with parallel spins.", "The band gap is direct, at Γ.", "At its size, the gap in r²SCAN+rVV10 is typically 20 to 40% too narrow, by our tests, and can be under half the real one."]}, "run_times": {"relaxation_and_ground_state": ["The learned potential PET-MAD, first guess at the structure, which DFT may not use (8 atoms): 11 s on 4 vCPUs (AMD EPYC).", "r²SCAN+rVV10 single point, 3 runs (8 atoms): from 15 s (54 k-points) to 40 s (48 k-points, spin-polarised) on 4 vCPUs (Intel Xeon), summing to 83 s.", "r²SCAN+rVV10 relaxation (8 atoms, 90 k-points, 7 steps): 18 s on 16 vCPUs (AMD EPYC).", "r²SCAN+rVV10 single point with band energies (8 atoms, 120 k-points, bands at 125 k-points): 17 s on 16 vCPUs (Intel Xeon).", "r²SCAN+rVV10 single point with band energies (8 atoms, 120 k-points, bands at 16 k-points): 23 s on 4 vCPUs (Intel Xeon).", "r²SCAN+rVV10+SOC single point with band energies (8 atoms, 54 k-points, bands at 12 k-points): 17 s on 16 vCPUs (AMD EPYC).", "Together these used 22 vCPU-minutes."]}}